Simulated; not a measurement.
{"subject": "Diffusion of one Al adatom on Si(111), with one H on each top Si atom", "series": ["Adatoms on Si(111), with one H on each top Si atom, in which the adatom changes"], "substrate": "The cell has H₁₈Si₅₄ and one adatom, in 11.53 × 11.53 Å at 120°, and is 25.5 Å high. The slab was cut from the bulk crystal, with 3 bilayers and an H-capped back. The lowest bilayer and its H are held. Its lattice constants are r²SCAN+rVV10's. The clean slab was relaxed in each semilocal method, also from one random shake, which found nothing lower by over 0.02 eV.", "method": {"r²SCAN+rVV10": "Plane-wave PAW in the DFT code, with a cutoff of 510 eV (the middle of a smooth one), 2 × 2 k-points centred on Γ, Gaussian smearing of 0.01 eV extrapolated to zero, and a dipole correction. Spin is collinear, with a free moment. Each site and saddle is converged to 0.03 eV/Å on DFT's own forces, and each saddle's DFT curvature along its path is negative or nearly zero, unless a doubt says otherwise. Forces had an SCF tolerance of 1e-6 eV an atom, which is looser than the default. Each energy had the default, and the program's search for lower electronic states.", "rev-vdW-DF2": "Converged in the same way in the same cell, with a cutoff of 510 eV. Its points began at r²SCAN+rVV10's, and it had no search of its own for other sites or paths.", "PBEsol": "Converged in the same way in the same cell, with a cutoff of 510 eV. r²SCAN+rVV10's points didn't give its barriers, so it had a search of its own, from those paths.", "HSE06+D3(BJ)": "Single points on r²SCAN+rVV10's structures, at 510 eV, with the search for lower electronic states. D3 has its published weights, under which its coefficients can jump along a path, so the barriers are HSE06's without it. Only each route's highest saddle was repeated.", "search": "The learned potential PET-MAD-S v1.6.0, corrected to this case's 25 r²SCAN+rVV10 points, proposed the structures. From 8 unlike places it found 2 sites and traced 1 path between sites. Exchange with the surface's atoms isn't covered. Every energy here is DFT's, but which sites a saddle joins, and the stability of each point in other directions, rest on that corrected potential. Routes that stop at a minimum beneath the surface weren't sought.", "left_out": "The energies have no zero-point or thermal part, and no spin–orbit coupling. The cell is neutral, and the surface has no defects but those named."}, "known_errors": ["Against 87 measured barriers on flat faces, mostly of metals, r²SCAN+rVV10's median error is 26% (0.08 eV), more often too high than too low, which misses our mark of 20%. Between cases that share an adatom or a substrate and differ by over 0.1 eV, it has the right order in 169 of 186 pairs, with a mean error of 47% of the mean difference. The measurements have errors too, and those of different laboratories sometimes differ severalfold. Only 9 of them aren't on metals (Ge(001), Si(001), TiO2(110), graphene), and there the median error is 31% (0.09 eV), or 26% in PBEsol.", "Against 26 measured adsorption energies of metal atoms, nearly all on metals, r²SCAN+rVV10's median error is 26% (0.53 eV; always guessing the measured median gives 15%), and it binds too strongly in 21. That misses our mark of 10%.", "A harder search from other starts, begun on another potential, was made for 19 random cases of this sort (4 slower ones, on the less symmetric faces above all, had not ended, and may do worse). It changed 1 of 18 barriers by over 0.03 eV (+0.12 eV), and 3 more had a value in only one of the searches. Rearranged structures are only met by chance, and it met one over 0.1 eV below the usual search's lowest in 4 of those cases. In one its lowest site was 0.1 eV (3%) lower.", "Thicker or wider slabs of this sort weren't tried with an adatom."], "meanings": "An adsorption energy is from the clean slab and the free atom, and is negative where the atom binds. A barrier for hopping is the highest saddle on the lowest route that was found from the adatom's lowest site to a copy of it, less that site's energy. A structure counts as rearranged, and not as a site, if an atom of the slab has left its place, or if the adatom lies over 2 Å below where it would touch the slab from above (by covalent radii). Hydrogen isn't counted in that height, and at a site the hydrogens may have turned, and one may have left its atom, by up to 4.2 Å.", "doubts": ["Some of these results are doubtful; see the notes after them."], "energies_eV": {"barrier for hopping, in the easiest direction": {"r²SCAN+rVV10": 0.053, "rev-vdW-DF2": 0.077, "PBEsol": 0.134, "HSE06": 0.059}, "adsorption energy at the search's lowest site, which is only metastable": {"r²SCAN+rVV10": -0.839, "rev-vdW-DF2": -0.911, "PBEsol": -1.37, "HSE06+D3(BJ)": -1.005}, "adsorption energy in a structure with a surface bond to H opened": {"r²SCAN+rVV10": -1.381, "rev-vdW-DF2": -1.216}}, "agreement_between_methods": ["The barrier for hopping spans 0.081 eV among these 4 methods, or 100% of their mean size.", "The adsorption energy spans 0.531 eV among these 4 methods, or 51% of their mean size.", "The adsorption energy in a structure with a surface bond to H opened spans 0.165 eV among these 2 methods, or 13% of their mean size.", "They agree on the sign of each energy that more than one of them gives."], "rates_per_second": {"about": "At 25, 100, 250 and 400 °C, for crossing one copy of that saddle from the site that its barrier counts from, by transition-state theory with no tunnelling or recrossing. Every method takes r²SCAN+rVV10's prefactors, which treat the adatom alone, on a held slab, as a quantum harmonic oscillator. The prefactors haven't been checked against measurements, and an error of 0.1 eV in a barrier changes a rate 49-fold at 25 °C and 5.6-fold at 400 °C.", "hopping, in the easiest direction": {"prefactor": "2.2e12, 2.2e12, 2.2e12, 2.2e12 (from vibrations of 2.4, 2.5 and 5.8 THz at the site, and 3.2 and 5.0 THz across the saddle)", "note": "The barrier is under 3 kT from 25 °C in r²SCAN+rVV10, rev-vdW-DF2 and HSE06, and from 250 °C in PBEsol. The motion is then no longer by separate hops, and the rate is only a scale.", "r²SCAN+rVV10": "2.8e11, 4.3e11, 6.8e11, 8.9e11", "rev-vdW-DF2": "1.1e11, 2.0e11, 4.0e11, 5.9e11", "PBEsol": "1.2e10, 3.4e10, 1.1e11, 2.2e11", "HSE06": "2.2e11, 3.5e11, 6.0e11, 8.0e11", "fastest_over_slowest": "23, 12, 6, 4"}}, "routes_in_r²SCAN+rVV10": {"barrier for hopping, in the easiest direction": "Routes of this height span the whole plane. On the corrected potential one of them has 2 moves, of 2.2 and 2.2 Å, and advances by (1.9, 3.3) Å."}, "sites_and_saddles_in_r²SCAN+rVV10": {"lowest site": {"nearest_neighbours_A": "1 H at 2.35, 1 H at 2.41, 1 H at 2.42, 1 Si at 2.68, 1 Si at 3.06, 1 Si at 3.09, 1 Si at 3.10", "height_over_the_clean_slab's_outermost_atom_A": 0.49, "most_displaced_atom_of_the_slab": "H, by 0.13 Å", "adatom's_Hirshfeld_moment_muB": 0.03, "cell's_moment_muB": 0.5, "highest_filled_and_lowest_empty_level_at_the_sampled_k_points_from_the_vacuum_eV": {"HSE06+D3(BJ)": [-3.35, -3.19]}, "atoms_around_the_adatom_A": "Al 0.00 0.00 0.00; H 1.98 -1.15 -0.55; H -0.05 2.35 -0.54; H -2.07 -1.14 -0.54; Si -0.04 0.02 -2.68; Si 1.94 -1.13 -2.07; Si -0.05 2.30 -2.06; Si -2.02 -1.12 -2.06"}, "saddle of the hop": {"energy_over_the_lowest_site_eV": 0.053, "nearest_neighbours_A": "1 H at 2.23, 1 H at 2.26, 1 Si at 2.75, 1 Si at 2.90, 1 Si at 2.92", "height_over_the_clean_slab's_outermost_atom_A": 0.51, "most_displaced_atom_of_the_slab": "H, by 0.23 Å", "adatom's_Hirshfeld_moment_muB": 0.21, "cell's_moment_muB": 1.0, "highest_filled_and_lowest_empty_level_at_the_sampled_k_points_from_the_vacuum_eV": {"HSE06+D3(BJ)": [-3.51, -3.4]}, "adatom's_rough_share_of_the_motion_along_the_path": 0.88, "atoms_around_the_adatom_A": "Al 0.00 0.00 0.00; H 2.12 -0.39 -0.58; H -2.16 -0.39 -0.57; Si -0.02 0.78 -2.64; Si 1.97 -0.39 -2.09; Si -2.01 -0.38 -2.08; H -0.02 3.14 -0.51; Si -0.02 3.03 -2.00; H -0.02 -3.69 -0.50; Si -0.02 -3.68 -2.00"}, "other site 1": {"energy_over_the_lowest_site_eV": 0.017, "nearest_neighbours_A": "1 H at 2.43, 1 H at 2.45, 1 H at 2.47, 1 Si at 2.94, 1 Si at 2.95, 1 Si at 2.96, 1 Si at 3.40, 1 Si at 3.42, 1 Si at 3.43", "height_over_the_clean_slab's_outermost_atom_A": 0.35, "most_displaced_atom_of_the_slab": "H, by 0.20 Å", "adatom's_Bader_charge_e": 0.54, "adatom's_Hirshfeld_moment_muB": 0.3, "cell's_moment_muB": 1.0, "highest_filled_and_lowest_empty_level_at_the_sampled_k_points_from_the_vacuum_eV": {"r²SCAN+rVV10": [-3.71, -3.51]}, "atoms_around_the_adatom_A": "Al 0.00 0.00 0.00; H 2.08 1.19 -0.39; H -2.10 1.19 -0.39; H -0.01 -2.44 -0.39; Si 1.95 1.11 -1.90; Si -1.96 1.11 -1.89; Si -0.01 -2.27 -1.89; Si -0.01 2.21 -2.59; Si 1.92 -1.13 -2.59; Si -1.94 -1.13 -2.59"}, "structure with a surface bond to H opened": {"found": "Apart from the search, by a relaxation that began with the atom inside such a bond. Here one Si–H bond has gone from 1.50 to 3.56 Å, with that H 1.60 Å from the adatom. Any other method relaxed this structure.", "nearest_neighbours_A": "1 H at 1.60, 1 Si at 2.46", "height_over_the_clean_slab's_outermost_atom_A": 0.98, "most_displaced_atom_of_the_slab": "H, by 2.21 Å, with its neighbours 1 Al at 1.60 Å", "adatom's_Hirshfeld_moment_muB": 0.69, "atoms_around_the_adatom_A": "Al 0.00 0.00 0.00; H 1.19 0.52 0.94; Si 0.19 0.09 -2.45; H -3.66 0.09 -0.98; H -1.74 -3.24 -0.98; Si -1.73 1.19 -3.24; Si 0.18 -2.12 -3.24; H -1.72 3.39 -0.98; H 2.09 -3.22 -0.98; Si 2.10 1.20 -3.24; H 2.10 3.41 -0.98; H 4.02 0.09 -0.98"}}, "in_the_other_searches": {"PBEsol": {"lowest site": {"nearest_neighbours_A": "2 H at 2.44, 1 H at 2.45, 3 Si at 2.80, 1 Si at 3.15, 2 Si at 3.16", "size_of_the_adatom's_moment_muB": 0.13}, "saddle of the easiest hop": {"nearest_neighbours_A": "2 H at 2.22, 1 Si at 2.76, 2 Si at 2.86", "size_of_the_adatom's_moment_muB": 0.17}}}, "clean_surface": {"band_edges_on_a_Γ_centred_3x3_mesh_from_the_vacuum_eV": {"r²SCAN+rVV10": [-4.92, -3.63], "HSE06+D3(BJ)": [-5.15, -3.44]}, "the_same_at_the_k_points_of_the_adatom's_runs,_which_can_miss_the_edges": {"r²SCAN+rVV10": [-4.92, -3.63], "HSE06+D3(BJ)": [-5.15, -3.44]}}, "free_atom": {"moment_muB": {"r²SCAN+rVV10": 1.0, "rev-vdW-DF2": 1.0, "PBEsol": 1.0, "HSE06+D3(BJ)": 1.0}}, "notes_on_the_results": {"doubts": ["The search's lowest site opens no bond of the surface's caps. A separate start, with the atom inside one of the surface's bonds to H, ended with one Si–H bond open, 0.54 eV lower in r²SCAN+rVV10. So any barriers are those of a metastable adatom, and the barrier to that reaction wasn't calculated.", "In r²SCAN+rVV10 the lowest site and saddle of the hop have partly filled or nearly touching levels, so the energy and moment there may depend on the cell and the k-mesh, and no polaron was sought.", "For the lowest site, the program warned in HSE06+D3(BJ) of changed filling.", "For the lowest site, the program warned in HSE06+D3(BJ) that D3's coefficients switch near this geometry, which affects the adsorption energy.", "For the lowest site and saddle of the hop, the program warned in HSE06+D3(BJ) that the gap may close between the k-points."]}, "run_times": ["r²SCAN+rVV10 relaxation of a clean slab (72 atoms): 49 s on 16 vCPUs (AMD EPYC).", "search for sites and paths on the learned potential PET-MAD-S v1.6.0 (73 atoms): 153 s on 8 vCPUs (AMD EPYC).", "r²SCAN+rVV10 single points that steer the search in the DFT code, 7 runs (73 atoms): 35 to 643 s each on 16 vCPUs (AMD EPYC, Intel Xeon, Intel Xeon 6975P-C).", "search for sites and paths on the learned potential PET-MAD-S v1.6.0, corrected to the DFT points so far, 6 runs (73 atoms): 82 to 286 s each on 8 vCPUs (AMD EPYC).", "r²SCAN+rVV10 points that settle a minimum, and its search for lower states, in the DFT code, 2 runs (73 atoms): 124 to 480 s each on 16 vCPUs (AMD EPYC, Intel Xeon).", "r²SCAN+rVV10 points that settle a saddle, and its search for lower states, in the DFT code (73 atoms): 516 s on 16 vCPUs (Intel Xeon 6975P-C).", "r²SCAN+rVV10 single point of a clean slab, with the search for lower states, in the DFT code (72 atoms): 60 s on 16 vCPUs (AMD EPYC).", "r²SCAN+rVV10 states of a free atom in the DFT code (1 atoms): 249 s on 8 vCPUs (AMD EPYC).", "r²SCAN+rVV10 single point of a clean slab, for its band edges, in the DFT code (72 atoms): 6 s on one H200.", "r²SCAN+rVV10 points that settle a minimum, and its search for lower states, in the DFT code (73 atoms): 44 s on one H100.", "rev-vdW-DF2 relaxation of a clean slab, 2 runs (72 atoms): 23 to 64 s each on 16 vCPUs (AMD EPYC).", "rev-vdW-DF2 points that settle a minimum, and its search for lower states, in the DFT code (73 atoms): 34 s on one H100.", "PBEsol relaxation of a clean slab, 2 runs (72 atoms): 12 to 44 s each on 16 vCPUs (AMD EPYC).", "PBEsol points that settle a minimum, and its search for lower states, in the DFT code (73 atoms): 31 s on one H100.", "r²SCAN+rVV10 single points for the adatom's vibrations in the DFT code, 2 runs (73 atoms): 199 to 366 s each on 16 vCPUs (AMD EPYC, AMD EPYC 9755).", "rev-vdW-DF2 single point of a clean slab, with the search for lower states, in the DFT code (72 atoms): 39 s on 16 vCPUs (AMD EPYC).", "rev-vdW-DF2 states of a free atom in the DFT code (1 atoms): 164 s on 8 vCPUs (AMD EPYC).", "rev-vdW-DF2 points that settle a minimum, and its search for lower states, in the DFT code, 2 runs (73 atoms): 116 to 159 s each on 16 vCPUs (Intel Xeon, Intel Xeon 6975P-C).", "rev-vdW-DF2 points that settle a saddle, and its search for lower states, in the DFT code (73 atoms): 186 s on 16 vCPUs (Intel Xeon).", "PBEsol single point of a clean slab, with the search for lower states, in the DFT code (72 atoms): 54 s on 16 vCPUs (AMD EPYC).", "PBEsol states of a free atom in the DFT code (1 atoms): 78 s on 8 vCPUs (AMD EPYC).", "PBEsol points that settle a minimum, and its search for lower states, in the DFT code, 2 runs (73 atoms): 179 to 191 s each on 16 vCPUs (AMD EPYC, Intel Xeon).", "PBEsol points that settle a saddle, and its search for lower states, in the DFT code (73 atoms): 190 s on 16 vCPUs (Intel Xeon 6975P-C).", "PBEsol single points that steer the search in the DFT code, 3 runs (73 atoms): 22 to 170 s each on 16 vCPUs (AMD EPYC 9755, Intel Xeon 6975P-C).", "HSE06+D3(BJ) single point of a clean slab, with the search for lower states, in the DFT code (72 atoms): 23 s on one H100.", "HSE06+D3(BJ) states of a free atom in the DFT code (1 atoms): 80 s on 8 vCPUs (AMD EPYC).", "HSE06+D3(BJ) single point of a clean slab, for its band edges, in the DFT code (72 atoms): 10 s on one H100.", "HSE06+D3(BJ) single points, with the search for lower states, in the DFT code (73 atoms): 1,379 s on 32 vCPUs (AMD EPYC 9755)."]}